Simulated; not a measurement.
{"formula": "NiNb2O6", "space_group": "Pbcn", "property": "relaxed structure and ground state", "method": {"name": "RPBE", "program": "dft", "in_general": "The crystal is relaxed with density functional theory in a plane-wave PAW code, using RPBE, a GGA functional, with spin. DFT starts from a learned potential's guess (PET-MAD or PET-OMat) where that lies near the starting structure, and from the starting structure too where the guess goes far. A few collinear magnetic orders are tried wherever a moment survives, and the relaxation keeps the starting symmetry unless such an order lowers it. All this is at 0 K, for perfectly ordered crystals, without zero-point energy, spin–orbit coupling, a Hubbard U or long-range dispersion forces."}, "caution": "Some of these results are doubtful; see the notes after them.", "structure": {"cell": {"a": 14.279, "b": 5.822, "c": 5.089}, "sites": [["Ni", "4c", 0, 0.1503, 0.25], ["Nb", "8d", 0.1592, 0.3189, 0.7491], ["O", "8d", 0.0781, 0.1191, 0.9106], ["O", "8d", 0.0958, 0.3922, 0.4263], ["O", "8d", 0.2448, 0.3724, 0.0799]], "relaxed_in": "RPBE", "starting_structure": "a measured one from the Crystallography Open Database", "before_relaxation": {"space_group": "Pbcn", "cell": {"a": 14.032, "b": 5.687, "c": 5.033}, "sites": [["Ni", "4c", 0, 0.1554, 0.25], ["Nb", "8d", 0.1591, 0.319, 0.745], ["O", "8d", 0.079, 0.117, 0.912], ["O", "8d", 0.094, 0.391, 0.425], ["O", "8d", 0.243, 0.378, 0.078]]}}, "values": {"volume_Å3_per_atom": 11.75, "density_g_per_cm3": 5.35, "formation_energy_eV_per_atom": -2.073, "band_gap_eV": 1.36, "least_direct_gap_eV": 1.36, "magnetic_order": "ferromagnetic", "net_spin_moment_μB_per_formula_unit": 2.0, "largest_atomic_spin_moment_μB": 1.57}, "measured": ["Measured at an unlisted temperature: a = 14.032 Å, b = 5.687 Å and c = 5.033 Å (Wichmann and Müller-Buschbaum, Zeitschrift für anorganische und allgemeine Chemie, 1983; COD 2002316). The relaxed volume is 5.3% larger. In the measured cell, the relaxed fractional coordinates put every atom within 0.05 Å of its measured place."], "notes_on_the_results": {"notes": ["Relaxed NiNb₂O₆: space group Pbcn, 36 atoms in the primitive cell, 11.75 Å³ per atom, 5.35 g/cm³", "Neighbours: Ni has 6 O (2 at 2.06, 2 at 2.09 and 2 at 2.16 Å) [NiO₆ octahedron, angles 83 to 99°]. Nb has 6 O at 1.84 to 2.34 Å [NbO₆ octahedron, uneven bonds, angles 76 to 106°]. O1 has 1 Nb at 1.84 Å and 2 Ni at 2.06 and 2.09 Å. O2 has 2 Nb at 1.92 and 2.11 Å and 1 Ni at 2.16 Å. O3 has 3 Nb (1 at 1.96, 1 at 2.10 and 1 at 2.34 Å). The shortest Ni–Ni distance is 3.09 Å, Nb–Nb 3.30 Å and Ni–Nb 3.55 Å.", "Formation energy: −2.073 eV per atom, from ferromagnetic fcc Ni (space group Fm-3m), bcc Nb (space group Im-3m) and O₂ molecules.", "Magnetism: undecided, since the lowest states are too close to rank with confidence. One has opposed spins and no net moment, and the results here are for another, which is ferromagnetic, with a net moment of 2.00 μB per formula unit (μ₀M = 0.220 T). The moments within atomic spheres, whose radii are about 0.4 of each atom's shortest bond and so grow with it, are Ni 1.57, O1 0.09, O2 0.04 μB.", "No state is clearly lower than this one, of those found from 12 collinear starts. On the structure relaxed from parallel spins, rougher runs with fewer k-points give the states these energies in meV per Ni, by the share of Ni–Ni pairs that are opposed: none at 3.09 Å, all at 4.80 Å, none at 5.09 Å and half at 7.67 Å, −0.5; none at 3.09 Å, none at 4.80 Å, none at 5.09 Å and all at 7.67 Å, −0.1; none at 3.09 Å, none at 4.80 Å, none at 5.09 Å and half at 7.67 Å, −0.1; parallel, 0; all at 3.09 Å, all at 4.80 Å, none at 5.09 Å and none at 7.67 Å, +2.8. With the full k-points, and relaxed only where that promised a gain, the best other state lies 0.5 meV per Ni lower. That is within these runs' error, and here parallel spins are shown. The gap depends on the order: in RPBE and on the same k-points, the other state, with opposed spins and no net moment, has a gap that is 0.06 eV wider. The list leaves out further states, from +1.3 up.", "Band gap (RPBE): 1.36 eV, direct, at a point near k = (0, 0, 0.11). Both edges belong to the minority spin. The valence bands are as high at a point near k = (0, 0.27, 0.17), to within 0.01 eV. Here k is in the reciprocal axes of the conventional cell."]}, "run_times": {"this_calculation": ["The learned potential PET-OMat, first guess at the structure, which DFT may not use (36 atoms): 10 s on 4 vCPUs (AMD EPYC).", "RPBE single point, 9 runs (36 atoms): from 24 s (18 k-points, light settings) to 61 s (18 k-points, spin-polarised, light settings) on 4 vCPUs (AMD EPYC), summing to 6.0 min.", "RPBE single point, 10 runs (spin-polarised): from 26 s (72 atoms, 8 k-points, light settings) to 93 s (36 atoms, 96 k-points) on 16 vCPUs (Intel Xeon), summing to 8.8 min.", "RPBE relaxation (36 atoms, 24 k-points, spin-polarised, 8 steps): 31 s on 16 vCPUs (Intel Xeon).", "RPBE single point with band energies, 2 runs (36 atoms, 96 k-points, spin-polarised): 36 s (bands at 28 k-points) and 50 s (bands at 50 k-points) on 16 vCPUs (Intel Xeon).", "Together these used 3.3 vCPU-hours."]}}